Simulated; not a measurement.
{"material": "GaN with Ca on 8.33% of the cation sites and Hf on 8.33% of the cation sites, stress-free", "wanted": "its permittivity, stiffness and piezoelectric constants", "series": ["Wurtzites with 4 Ca on cation sites and 4 Hf on cation sites, in a cell of 48 formula units, stress-free: the host changes", "GaN with 4 X on cation sites and 4 Hf on cation sites, in a cell of 48 formula units, stress-free: the element X changes", "GaN with 4 Ca on cation sites and 4 X on cation sites, in a cell of 48 formula units, stress-free: the element X changes", "GaN with n Ca on cation sites and n Hf on cation sites, in a cell of 48 formula units, stress-free: the number n changes"], "method": "Plane-wave PAW DFT in our DFT code, at 0 K, in a neutral periodic cell of 48 formula units, Ga40Ca4Hf4N48, with a smooth cutoff centred at 570 eV (510 in HSE06). Structures were searched with the learned potential PET-MAD, and relaxed on the forces of r²SCAN+rVV10. The cations are in one fixed quasi-random arrangement. The cell's a and c are relaxed, and it keeps its hexagonal shape. Values in r²SCAN, PBEsol, LDA and HSE06 are each relaxed again in that functional, on its own lattice. Gaps are between the last filled and the first empty level on four k-points that include Γ, after a search for lower electronic states. Optical permittivities and Born charges are by perturbation theory, on k-points that our DFT code refines. The ions' harmonic response, the stiffness and the Berry phases are by finite differences on a shifted 2×2×2 k-mesh, and in HSE06 on those four points.", "definitions": "Permittivities are relative and at fixed strain, stiffnesses are at fixed field, and piezoelectric constants are the proper ones. All are those of one domain, with no part from moving walls, hopping defects or a change of phase. Axis 3 is c, from a cation to the anion that it bonds along c, and the tensors are averaged about it. d33f = e33/C33 and e31f = e31 − e33·C13/C33 are a clamped film's, kt² = e33²/(e33² + ε₀·ε33·C33), and the sound speed is the longitudinal one at open circuit. The effective polar frequency is that at which one vibration with all the Born charges' strength would give the ions' part of the permittivity. The shifts are means along axis 3, for a field or a strain along it, and linearity is tested only there. Coordinations are Hoppe's effective ones.", "known_errors": ["Mean errors of r²SCAN+rVV10 against measurements at room temperature, with marks that were set beforehand: undoped wurtzites' stiffness, 5% on 15 values (mark 10%); undoped wurtzites' piezoelectric constants, 17% on 6 values (mark 20%); undoped wurtzites' static permittivity, 8% on 5 values (mark 15%); d33 in wurtzite alloys other than AlScN, 57% on 4 values (mark 30%), which misses; their gain in d33, 37% on 6 changes with doping (mark 50%); wurtzites' optical permittivity, 12% on 11 values (mark 10%) and 37% on 5 changes with doping (mark 50%), which misses.", "For GaN alone, the sizes were off by these amounts: static permittivity +0 to +1% (2 values); stiffness −2 to +5% (5 values); optical permittivity +1% (1 value).", "Most alloys' measured values are films' or resonators', and laboratories differ by up to about half, so that error may not all be the method's. Strained films, GaN's piezoelectric constants and hosts other than AlN, GaN and ZnO weren't checked against measurements.", "Against denser k-meshes, in three alloys, the semilocal permittivities, stiffnesses and e33 moved by 0.2% at most, and the shears' e by under 2%.", "In 8 polar cells VASP, along our DFT code's patterns of shifts, differed on average by 12.6% in the ions' part of ε33, 1.2% in e33 and 0.3% in C33.", "In 12 nitride alloys, the standard deviation between two or three quasi-random arrangements was 0 to 8% in e33, 1 to 12% in d33f and 0 to 5% in ε33."], "phases": {"wurtzite": {"static_permittivity_33": {"r²SCAN+rVV10": 12.24, "r²SCAN": 12.35, "PBEsol": 13.05, "LDA": 12.56, "HSE06": 11.97}, "static_permittivity_11": {"r²SCAN+rVV10": 10.3, "r²SCAN": 10.37, "PBEsol": 10.93, "LDA": 10.55, "HSE06": 9.98}, "optical_permittivity_33": {"r²SCAN+rVV10": 5.82, "r²SCAN": 5.8, "PBEsol": 6.37, "LDA": 6.2, "HSE06": 5.43}, "optical_permittivity_11": {"r²SCAN+rVV10": 5.64, "r²SCAN": 5.63, "PBEsol": 6.15, "LDA": 6.0, "HSE06": 5.27}, "e33_C_per_m2": {"r²SCAN+rVV10": 1.13, "r²SCAN": 1.06, "PBEsol": 1.1, "LDA": 1.17, "HSE06": 1.09}, "e31_C_per_m2": {"r²SCAN+rVV10": -0.47, "r²SCAN": -0.43, "PBEsol": -0.46, "LDA": -0.5, "HSE06": -0.44}, "e15_C_per_m2": {"r²SCAN+rVV10": -0.32, "r²SCAN": -0.29, "PBEsol": -0.31, "LDA": -0.34, "HSE06": -0.3}, "d33_pm_per_V": {"r²SCAN+rVV10": 5.6, "r²SCAN": 5.2, "PBEsol": 5.8, "LDA": 5.9, "HSE06": 5.3}, "d31_pm_per_V": {"r²SCAN+rVV10": -2.5, "r²SCAN": -2.3, "PBEsol": -2.6, "LDA": -2.7, "HSE06": -2.3}, "d15_pm_per_V": {"r²SCAN+rVV10": -4.1, "r²SCAN": -3.7, "PBEsol": -4.1, "LDA": -4.3, "HSE06": -3.6}, "d33f_pm_per_V": {"r²SCAN+rVV10": 3.76, "r²SCAN": 3.56, "PBEsol": 3.9, "LDA": 3.9, "HSE06": 3.65}, "e31f_C_per_m2": {"r²SCAN+rVV10": -0.88, "r²SCAN": -0.81, "PBEsol": -0.86, "LDA": -0.94, "HSE06": -0.83}, "thickness_coupling_kt2_percent": {"r²SCAN+rVV10": 3.8, "r²SCAN": 3.3, "PBEsol": 3.6, "LDA": 4.0, "HSE06": 3.6}, "C33_GPa": {"r²SCAN+rVV10": 299, "r²SCAN": 297, "PBEsol": 283, "LDA": 301, "HSE06": 299}, "C11_GPa": {"r²SCAN+rVV10": 299, "r²SCAN": 297, "PBEsol": 283, "LDA": 301, "HSE06": 303}, "C12_GPa": {"r²SCAN+rVV10": 134, "r²SCAN": 130, "PBEsol": 127, "LDA": 137, "HSE06": 131}, "C13_GPa": {"r²SCAN+rVV10": 110, "r²SCAN": 106, "PBEsol": 104, "LDA": 113, "HSE06": 107}, "C44_GPa": {"r²SCAN+rVV10": 80, "r²SCAN": 80, "PBEsol": 75, "LDA": 79, "HSE06": 83}, "sound_speed_along_c_km_per_s": {"r²SCAN+rVV10": 7.07, "r²SCAN": 7.05, "PBEsol": 6.87, "LDA": 7.01, "HSE06": 7.08}, "gap_eV": {"r²SCAN+rVV10": 2.06, "r²SCAN": 2.06, "PBEsol": 1.61, "LDA": 1.81, "HSE06": 2.91}, "lattice_constants_A": {"r²SCAN+rVV10": [3.262, 5.223], "r²SCAN": [3.27, 5.236], "PBEsol": [3.266, 5.23], "LDA": [3.235, 5.183], "HSE06": [3.271, 5.23]}, "what_explains_them_in_r²SCAN+rVV10": {"c_over_a": 1.601, "mean_u": 0.3818, "least_and_most_buckling_of_a_column_A": [0.33, 0.71], "volume_per_cation_site_A3": 24.07, "density_g_per_cm3": 6.231, "by_element": {"Ga": {"coordination": 3.9, "bond_A": 1.953, "bader_charge_e": 1.65, "born_charge_11_33_e": [2.67, 2.79], "shift_against_N_pm_per_MV_per_cm": 0.27, "shift_against_N_pm_per_percent_of_strain": 0.77}, "Ca": {"coordination": 4.0, "bond_A": 2.264, "bader_charge_e": 1.46, "born_charge_11_33_e": [2.18, 2.38], "shift_against_N_pm_per_MV_per_cm": 0.36, "shift_against_N_pm_per_percent_of_strain": 2.81}, "Hf": {"coordination": 4.1, "bond_A": 2.057, "bader_charge_e": 2.35, "born_charge_11_33_e": [3.54, 4.16], "shift_against_N_pm_per_MV_per_cm": 0.39, "shift_against_N_pm_per_percent_of_strain": 1.86}, "N": {"coordination": 3.8, "bond_A": 1.968, "bader_charge_e": -1.69, "born_charge_11_33_e": [-2.7, -2.87]}}, "largest_shear_stress_that_the_held_shape_leaves_GPa": 0.4, "effective_polar_frequency_11_33_per_cm": [525, 475], "ions'_part_of_the_permittivity_33": {"linear": 6.42, "between fields of ±1 MV/cm": 6.42}, "with_the_ions_clamped": {"e33_C_per_m2": -0.84, "C33_GPa": 405}, "ions'_part_of_e33_C_per_m2": {"linear": 1.96, "between strains of ±0.5%": 1.96}}}}, "changes": {"from": "GaN, stress-free", "the wurtzite phase's static permittivity along c": {"r²SCAN+rVV10": 1.7, "r²SCAN": 1.72, "PBEsol": 1.86, "LDA": 1.86, "HSE06": 1.69, "methods_agree_on_the_sign": "yes"}, "the wurtzite phase's e33, in C/m²": {"r²SCAN+rVV10": 0.34, "r²SCAN": 0.33, "PBEsol": 0.35, "LDA": 0.36, "HSE06": 0.32, "methods_agree_on_the_sign": "yes"}, "the wurtzite phase's d33 with its plane clamped, in pm/V": {"r²SCAN+rVV10": 1.8, "r²SCAN": 1.74, "PBEsol": 1.94, "LDA": 1.92, "HSE06": 1.73, "methods_agree_on_the_sign": "yes"}, "the wurtzite phase's thickness coupling kt², in %": {"r²SCAN+rVV10": 2.2, "r²SCAN": 1.9, "PBEsol": 2.1, "LDA": 2.3, "HSE06": 2.0, "methods_agree_on_the_sign": "yes"}, "the wurtzite phase's C33, in GPa": {"r²SCAN+rVV10": -105, "r²SCAN": -102, "PBEsol": -99, "LDA": -108, "HSE06": -102, "methods_agree_on_the_sign": "yes"}}, "r²SCAN+rVV10_structure_of_the_wurtzite_phase": {"cell_A": [[9.787, 0.0, 0.0], [0.0, 11.301, 0.0], [0.0, 0.0, 10.447]], "fractional_positions": {"Ga": "0.9997 0.9995 0.9993; 0.1646 0.2464 0.9964; 0.0009 0.1627 0.2503; 0.1604 0.4064 0.2514; 0.9978 0.9990 0.5021; 0.1618 0.2501 0.5020; 0.9977 0.1663 0.7491; 0.1640 0.4111 0.7480; 0.0061 0.5018 0.9952; 0.1569 0.7560 0.0032; 0.9999 0.6708 0.2564; 0.1593 0.9238 0.2522; 0.9955 0.5010 0.5078; 0.1577 0.7562 0.5024; 0.9993 0.6679 0.7481; 0.1606 0.9186 0.7530; 0.3301 0.9972 0.9991; 0.5002 0.2535 0.0021; 0.3311 0.1715 0.2460; 0.5034 0.4042 0.2535; 0.5026 0.2451 0.4978; 0.3321 0.1578 0.7523; 0.3291 0.4913 0.0131; 0.5009 0.7509 0.9996; 0.5053 0.9279 0.2559; 0.5068 0.7545 0.5040; 0.4968 0.9153 0.7492; 0.8328 0.2517 0.9930; 0.6680 0.1603 0.2542; 0.6717 0.9972 0.5057; 0.8345 0.2463 0.5034; 0.6665 0.1660 0.7448; 0.8375 0.4183 0.7528; 0.6642 0.5001 0.9951; 0.8414 0.7503 0.9952; 0.8356 0.9233 0.2555; 0.6762 0.5009 0.5084; 0.8375 0.7530 0.5060; 0.6743 0.6715 0.7486; 0.8405 0.9151 0.7495", "Ca": "0.3333 0.0085 0.4948; 0.5027 0.4051 0.7480; 0.3303 0.6686 0.7662; 0.6658 0.0035 0.9850", "Hf": "0.3276 0.6712 0.2266; 0.3292 0.4964 0.4831; 0.8383 0.4134 0.2455; 0.6713 0.6724 0.2493", "N": "0.9973 0.0032 0.1874; 0.1608 0.2477 0.1839; 0.9988 0.1653 0.4385; 0.1460 0.4132 0.4359; 0.9987 0.0048 0.6887; 0.1644 0.2456 0.6908; 0.9975 0.1664 0.9377; 0.1677 0.4138 0.9402; 0.0089 0.5060 0.1861; 0.1510 0.7600 0.1914; 0.9963 0.6627 0.4414; 0.1446 0.9102 0.4318; 0.0014 0.4991 0.6939; 0.1469 0.7607 0.6847; 0.0039 0.6636 0.9380; 0.1635 0.9176 0.9443; 0.3321 0.0021 0.1945; 0.5050 0.2443 0.1904; 0.3299 0.2011 0.4250; 0.5181 0.4149 0.4424; 0.3271 0.9943 0.7087; 0.4963 0.2187 0.6760; 0.3340 0.1672 0.9436; 0.4950 0.4215 0.9654; 0.3316 0.4863 0.2120; 0.5047 0.7629 0.1904; 0.3326 0.6768 0.4324; 0.5222 0.9088 0.4365; 0.3125 0.4904 0.6687; 0.5192 0.7556 0.6848; 0.3275 0.6618 0.9970; 0.4761 0.9020 0.9334; 0.6713 0.0004 0.2017; 0.8339 0.2425 0.1858; 0.6712 0.1646 0.4413; 0.8356 0.4141 0.4408; 0.6721 0.9977 0.6975; 0.8343 0.2531 0.6892; 0.6647 0.1968 0.9262; 0.8371 0.4214 0.9459; 0.6628 0.4984 0.1899; 0.8426 0.7558 0.1875; 0.6735 0.6645 0.4426; 0.8353 0.9155 0.4434; 0.6891 0.5108 0.6893; 0.8376 0.7513 0.6905; 0.6686 0.6675 0.9448; 0.8562 0.9051 0.9319"}}, "run_times": ["one phase's search with PET-MAD, and its r²SCAN+rVV10 relaxations in our DFT code, 2 runs (96 atoms): 164 to 290 s each on 8 vCPUs (AMD EPYC).", "r²SCAN+rVV10 relaxations and responses to fields and strains, for 1 phase, in our DFT code (96 atoms): 137 s on one H200.", "the phases relaxed again in r²SCAN, in our DFT code, with steps from PET-MAD (96 atoms): 69 s on 8 vCPUs (AMD EPYC).", "r²SCAN relaxations and responses to fields and strains, for 1 phase, in our DFT code (96 atoms): 79 s on one H200.", "the phases relaxed again in PBEsol, in our DFT code, with steps from PET-MAD (96 atoms): 47 s on 8 vCPUs (AMD EPYC).", "PBEsol relaxations and responses to fields and strains, for 1 phase, in our DFT code (96 atoms): 86 s on one H200.", "the phases relaxed again in LDA, in our DFT code, with steps from PET-MAD (96 atoms): 60 s on 8 vCPUs (AMD EPYC).", "LDA relaxations and responses to fields and strains, for 1 phase, in our DFT code (96 atoms): 60 s on one H200.", "HSE06 relaxations and responses to fields and strains, for 1 phase, in our DFT code (96 atoms): 255 s on one H200."]}